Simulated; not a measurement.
{"formula": "YPtAs", "space_group": "P6_3/mmc", "property": "phonon-limited electrical resistivity", "method": {"name": "Harmonic phonons and their coupling to the electrons by linear response in PBEsol, with spin–orbit coupling, and then the Boltzmann equation, whose result our own script scales to the converged plasma energy", "program": "dft", "known_error": "In our tests on 16 heavy metals it gave 0.6 to 1.3 times the measured resistivities, and typically 0.85 times."}, "notes": ["The mesh of phonons stands for a supercell 13 Å wide. The electrons' smearing of 0.4 eV, with which the phonons were calculated, can hide a weak charge-density wave. For the sums over the Fermi surface, the phonons and their coupling were interpolated onto a much denser mesh.", "The resistivity that is given without an axis is the inverse of the conductivity's mean over directions, the mean free path is a mean too, and the plasma energy a root mean square.", "In our tests on 19 superconductors, which were without spin–orbit coupling, λ in PBEsol missed the value inferred from experiment by a factor of 1.4 on average.", "It's in PBEsol since we don't run r²SCAN's linear response with spin–orbit coupling."], "caution": "Some of these results are doubtful; see the notes after them.", "values": {"resistivity_300K_microohm_cm": 52, "resistivity_by_axis_300K_microohm_cm": {"a": 57, "c": 43}, "resistivity_rise_300K_percent_per_K": 0.35, "resistivity_77K_microohm_cm": 11, "resistivity_of_8nm_wire_along_best_of_three_axes_300K_microohm_cm": 55, "current_weighted_mean_free_path_300K_nm": 7.4, "drude_lifetime_300K_fs": 11, "electronic_thermal_conductivity_by_wiedemann_franz_300K_W_per_m_K": 14, "plasma_energy_eV": 3.0, "plasma_energy_by_axis_eV": {"a": 2.4, "c": 3.9}, "root_mean_square_fermi_speed_1e6_m_per_s": 0.54, "states_of_both_spins_at_fermi_level_per_eV_per_atom": 0.23, "electron_phonon_coupling_lambda": 0.36, "transport_electron_phonon_coupling": 0.4, "phonon_energy_below_which_half_of_the_transport_coupling_lies_meV": 8.1, "phonon_energy_below_which_half_of_the_resistivity_at_77K_lies_meV": 5.5}, "structure": {"cell": {"a": 4.268, "c": 15.354}, "sites": [["Y", "2a", 0, 0, 0], ["Y", "2b", 0, 0, 0.25], ["Pt", "4f", "1/3", "2/3", 0.1346], ["As", "4f", "1/3", "2/3", 0.6172]], "relaxed_in": "r²SCAN", "starting_structure": "a calculated one from the Materials Project"}, "ground_state": {"method": "r²SCAN", "program": "dft", "energy_above_hull_meV_per_atom": 0, "magnetic_order": "none"}, "notes_on_the_results": {"notes": ["The values aren't for the structure given, but for the one to which it relaxes again in PBEsol without spin–orbit coupling, where its volume is 2.8% smaller.", "In μΩ cm, the resistivity is 1207 times the transport coupling, λ_tr, over the square of the plasma energy in eV, times 0.98 for how fully 300 K excites the phonons, and times 0.97 for the rest: the current favours the states that scatter least, and the bands change within kT of the Fermi level. The rise with temperature and the value at 77 K are by Ziman's formula, which at 77 K lay 10 to 80% above the full Boltzmann equation in our tests.", "The wire is a square one along c, the best of three directions at right angles, whose walls scatter every electron diffusely. Wires in other directions may differ: in our two tests on cubic metals, they gave up to 7% more in NiAl, and about twice as much in ReO₃.", "The mean free path isn't scaled to the converged plasma energy, and its convergence with the mesh for the Fermi surface wasn't checked. With an eighth of the points on the mesh for the Fermi surface, the resistivity comes out 6% higher, and changes by up to 11% along single directions, and the wire's differs by 10%. That is usually mostly the coarser mesh's own error, and no error bar. The full mesh's density of states is within 3% of the converged one. The phonons' own mesh wasn't refined. The phonons were calculated directly at none of the wavevectors that would double the primitive cell, so an instability there could be missed."]}, "run_times": {"this_property": ["PBEsol single point, 2 runs (12 atoms): 7 s (54 k-points) and 17 s (576 k-points) on 4 vCPUs (AMD EPYC).", "PBEsol relaxation (12 atoms, 243 k-points, 6 steps): 18 s on 4 vCPUs (AMD EPYC).", "PBEsol+SOC DFPT electron–phonon coupling with its ground state, Boltzmann resistivity and Eliashberg equations (12 atoms, 243 k-points, 9-point q-mesh, 4,608-point fine k- and q-mesh): 1.9 h on 60 vCPUs (Intel Xeon).", "Together these used 111 vCPU-hours."]}}